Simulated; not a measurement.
{"formula": "ZrRu3Al2", "space_group": "P4/mmm", "property": "Bader charges", "method": {"name": "r²SCAN, with Bader's analysis of the density", "program": "our DFT code", "known_error": "In our tests on over 100 crystals, our DFT code's and VASP's mean charges of an element differed by 0.01 e in the median, and by about 0.3 e at most, in perchlorates, where our DFT code's match a calculation with all the electrons."}, "notes": ["Sites are numbered by element in the order of the structure's list, and are given only where an element's atoms differ by 0.05 e or more.", "A Bader charge is not an oxidation state: in a salt it's usually smaller, and in an alloy it also counts how the atoms share the space.", "Our own script averages the atoms' charges, and gives any maximum of the density on a bond between two like atoms of a non-metal or metalloid to those atoms.", "Electrons between the atoms, as in an electride, count as an atom's unless the density has a maximum there."], "structure": {"cell": {"a": 3.112, "c": 9.08}, "sites": [["Zr", "1a", 0, 0, 0], ["Ru", "1d", 0.5, 0.5, 0.5], ["Ru", "2h", 0.5, 0.5, 0.1806], ["Al", "2g", 0, 0, 0.343]], "relaxed_in": "r²SCAN", "starting_structure": "a calculated one from the Alexandria database"}, "values": {"mean_charges_e": {"Zr": 1.54, "Ru": -1.77, "Al": 1.88}, "charges_of_unlike_sites_e": {"Ru1": -2.06, "Ru2": -1.62}, "mean_basin_volumes_Å3": {"Zr": 12.1, "Ru": 21.3, "Al": 5.9}}, "ground_state": {"method": "r²SCAN", "program": "our DFT code", "energy_above_hull_meV_per_atom": 45, "magnetic_order": "none"}, "run_times": {"this_property": ["Our DFT code, r²SCAN single point with Bader charges (6 atoms, 968 k-points): 14 s on 4 vCPUs (AMD EPYC)."]}}